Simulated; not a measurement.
{"material": "monolayer arsenene on TiTe₂", "family": "contacts to monolayer semiconductors", "design": {"channel": "arsenene", "contact": "TiTe2", "face": null}, "system": "monolayer arsenene on TiTe₂", "channel": "arsenene", "contact": "TiTe₂", "contact_structure": "1T", "contact_face": "(0001)", "method": "One unstrained sheet on a slab of the contact, relaxed in r²SCAN+rVV10 by our DFT code, with 0.1 eV of Gaussian smearing, from a structure that the learned potential PET-MAD had chosen and relaxed. The free sheet's HSE06 band edges, with spin–orbit shifts from r²SCAN in VASP, are placed by the electrostatic potential at the sheet's innermost atoms. The values are the cells' weighted mean.", "check_against_measurements": {"summary": "Against published spectra of 18 monolayers on clean conductors (such as those of Bruix et al.), hole barriers were 0.20 eV off (root mean square, and 0.64 at worst), and the change from one channel to another 0.13 eV off, while three monolayer transistors' electron barriers (Xing et al. and Liu et al.) were 0.16 to 0.63 eV under the calculated ones. The change from one contact to another is much less sure: in those spectra it was 0.23 eV off, no better than predicting no change (0.20), and in devices, mostly of thicker flakes that were calculated as one sheet, it was 0.34 eV off against 0.42, a gain that rests on one laboratory's series, with only 5 of 14 large calculated changes measured at half their size or more. One more measured contact gave no result, as its relaxation didn't settle. A later comparison, with one spectrum each of MoSSe, WSSe, PtTe₂, phosphorene, arsenene and PbI₂ (such as that of Sakano et al.), was worse: their hole barriers were 0.38 eV off (0.73 for phosphorene), and a change of channel 0.41 eV, against 0.73 for predicting none. Beyond those, only the dichalcogenides of Mo and W, PtSe₂, InSe and GaSe were compared. The other properties, the metallic compounds and most of the other contacts weren't.", "properties": {"electron barrier": {"bar": "missed, with an error of 0.23 eV in a change of contact in spectra, against 0.20 for predicting no change, though it met the bar in devices and, over all the spectra, for a change of channel", "least_change_taken_as_resolved": "0.45 eV"}, "hole barrier": {"bar": "missed, with an error of 0.23 eV in a change of contact in spectra, against 0.20 for predicting no change, though it met the bar in devices and, over all the spectra, for a change of channel", "least_change_taken_as_resolved": "0.45 eV"}}, "failed": {"a barrier's change between two contacts, against spectra": "an error in a change of 0.23 eV, against a bar of 0.40 and 0.20 for predicting no change, though it beat that against devices"}}, "limits": "This is an ideal, clean and static contact to an undoped sheet, unlike a metal that is evaporated straight onto one. The free sheet's edges are moved rigidly, which leaves out the contact's screening of the gap and the mixing of their states. Barriers read from transistors can be far lower. Only pure Fe, Co and Ni have spin, and no charge density wave is looked for, though a contact's free top layer can relax into one. The sheet can shift one thin slab's work function by up to about 0.3 eV.", "definitions": "The electron barrier is the sheet's conduction edge less the Fermi level, and the hole barrier the Fermi level less its valence edge. The spacing is between the two facing planes of atoms. The work of separation parts the two without letting either relax.", "free_sheet": {"structure": "buckled honeycomb", "lattice_A": [3.559, 3.559], "ionisation_energy_eV": 5.683, "electron_affinity_eV": 3.578}, "values": {"electron_barrier_eV": 1.288, "hole_barrier_eV": 0.816, "work_function_of_slab_underside_eV": 5.029, "vacuum_level_change_on_adding_sheet_eV": -0.149, "rigid_work_of_separation_J_per_m2": 0.238, "spacing_between_outer_planes_A": 3.6}, "cells": [{"contact_thickness": "2 layers", "contact_strains": [-0.0209, -0.0209], "area_A2": 142.64, "weight": 0.545, "values": {"electron_barrier_eV": 1.234, "hole_barrier_eV": 0.871, "work_function_of_slab_underside_eV": 4.953, "vacuum_level_change_on_adding_sheet_eV": -0.128, "rigid_work_of_separation_J_per_m2": 0.244, "spacing_between_outer_planes_A": 3.601}, "largest_force_eV_per_A": 0.007, "structure_from_learned_potential": {"cell_A": [[-3.559, 12.33, 0.0], [-8.899, -9.248, 0.0], [0.0, 0.0, 29.56]], "symbols": ["As", "As", "As", "As", "As", "As", "As", "As", "As", "As", "As", "As", "As", "As", "As", "As", "As", "As", "As", "As", "As", "As", "As", "As", "As", "As", "Te", "Te", "Te", "Te", "Te", "Te", "Te", "Te", "Te", "Te", "Te", "Te", "Ti", "Ti", "Ti", "Ti", "Ti", "Ti", "Ti", "Ti", "Ti", "Ti", "Ti", "Ti", "Te", "Te", "Te", "Te", "Te", "Te", "Te", "Te", "Te", "Te", "Te", "Te", "Te", "Te", "Te", "Te", "Te", "Te", "Te", "Te", "Te", "Te", "Te", "Te", "Ti", "Ti", "Ti", "Ti", "Ti", "Ti", "Ti", "Ti", "Ti", "Ti", "Ti", "Ti", "Te", "Te", "Te", "Te", "Te", "Te", "Te", "Te", "Te", "Te", "Te", "Te"], "positions_A": [[-11.966, -6.369, 21.157], [-10.178, -5.385, 22.56], [-13.71, -3.308, 21.088], [-11.956, -2.257, 22.482], [-15.519, -0.23, 20.963], [-13.745, 0.783, 22.357], [-10.171, -3.346, 21.151], [-8.366, -2.268, 22.45], [-11.936, -0.259, 21.013], [-10.17, 0.8, 22.373], [-13.767, 2.867, 21.026], [-11.966, 3.837, 22.418], [-8.388, -0.246, 21.009], [-6.628, 0.807, 22.39], [-10.197, 2.848, 20.986], [-8.427, 3.885, 22.375], [-12.004, 5.928, 21.105], [-10.171, 6.949, 22.424], [-4.846, -0.207, 21.011], [-3.083, 0.769, 22.453], [-6.609, 2.883, 21.035], [-4.881, 3.9, 22.495], [-8.418, 5.936, 20.995], [-6.646, 6.985, 22.378], [-10.194, 8.996, 21.035], [-8.389, 10.045, 22.362], [0.01, 0.011, 17.394], [-1.795, 6.169, 17.374], [-2.652, 2.566, 17.368], [-3.546, -1.028, 17.38], [-4.453, -4.616, 17.385], [-4.462, 8.727, 17.387], [-5.34, 5.123, 17.378], [-6.215, 1.531, 17.396], [-7.122, -2.042, 17.385], [-8.004, -5.627, 17.378], [-8.891, 4.117, 17.407], [-9.8, 0.517, 17.405], [-2.059, 0.506, 15.634], [-3.86, 6.669, 15.634], [-4.737, 3.068, 15.638], [-5.627, -0.519, 15.639], [-6.521, -4.105, 15.634], [-2.963, -3.091, 15.637], [-7.414, 5.643, 15.645], [-8.3, 2.048, 15.666], [-9.197, -1.54, 15.646], [-10.077, -5.137, 15.63], [-7.404, -7.706, 15.653], [-11.863, 1.022, 15.652], [-5.034, 10.789, 13.891], [-3.263, 4.622, 13.886], [-4.147, 1.025, 13.888], [-5.04, -2.564, 13.886], [-9.488, 6.166, 13.895], [-5.936, 7.19, 13.889], [-6.825, 3.589, 13.902], [-7.715, 0.008, 13.902], [-8.601, -3.584, 13.888], [-0.579, 2.058, 13.891], [-10.374, 2.571, 13.909], [-2.375, 8.228, 13.896], [0.0, 0.0, 10.5], [-1.78, 6.165, 10.5], [-2.67, 2.569, 10.5], [-3.559, -1.028, 10.5], [-4.449, -4.624, 10.5], [-4.449, 8.734, 10.5], [-5.339, 5.138, 10.5], [-6.229, 1.541, 10.5], [-7.119, -2.055, 10.5], [-8.009, -5.651, 10.5], [-8.898, 4.11, 10.5], [-9.788, 0.514, 10.5], [-2.076, 0.514, 8.754], [-3.856, 6.679, 8.754], [-4.746, 3.082, 8.754], [-5.636, -0.514, 8.754], [-6.526, -4.11, 8.754], [-2.966, -3.082, 8.754], [-7.415, 5.651, 8.754], [-8.305, 2.055, 8.754], [-9.195, -1.541, 8.754], [-10.085, -5.138, 8.754], [-7.415, -7.706, 8.754], [-11.865, 1.028, 8.754], [-5.042, 10.789, 7.0], [-3.263, 4.624, 7.0], [-4.153, 1.028, 7.0], [-5.042, -2.569, 7.0], [-9.492, 6.165, 7.0], [-5.932, 7.193, 7.0], [-6.822, 3.596, 7.0], [-7.712, 0.0, 7.0], [-8.602, -3.596, 7.0], [-0.593, 2.055, 7.0], [-10.382, 2.569, 7.0], [-2.373, 8.22, 7.0]]}, "structure_after_dft": {"cell_A": [[-3.559, 12.33, 0.0], [-8.899, -9.248, 0.0], [0.0, 0.0, 29.56]], "symbols": ["As", "As", "As", "As", "As", "As", "As", "As", "As", "As", "As", "As", "As", "As", "As", "As", "As", "As", "As", "As", "As", "As", "As", "As", "As", "As", "Te", "Te", "Te", "Te", "Te", "Te", "Te", "Te", "Te", "Te", "Te", "Te", "Ti", "Ti", "Ti", "Ti", "Ti", "Ti", "Ti", "Ti", "Ti", "Ti", "Ti", "Ti", "Te", "Te", "Te", "Te", "Te", "Te", "Te", "Te", "Te", "Te", "Te", "Te", "Te", "Te", "Te", "Te", "Te", "Te", "Te", "Te", "Te", "Te", "Te", "Te", "Ti", "Ti", "Ti", "Ti", "Ti", "Ti", "Ti", "Ti", "Ti", "Ti", "Ti", "Ti", "Te", "Te", "Te", "Te", "Te", "Te", "Te", "Te", "Te", "Te", "Te", "Te"], "positions_A": [[-11.965, -6.365, 21.086], [-10.174, -5.384, 22.482], [-13.705, -3.313, 21.002], [-11.959, -2.251, 22.396], [-15.513, -0.234, 20.843], [-13.751, 0.777, 22.252], [-10.177, -3.346, 21.078], [-8.353, -2.266, 22.346], [-11.933, -0.26, 20.928], [-10.164, 0.8, 22.285], [-13.764, 2.868, 20.936], [-11.965, 3.828, 22.331], [-8.392, -0.244, 20.917], [-6.627, 0.809, 22.287], [-10.2, 2.845, 20.899], [-8.43, 3.884, 22.278], [-12.011, 5.924, 21.029], [-10.166, 6.951, 22.316], [-4.848, -0.195, 20.9], [-3.088, 0.759, 22.352], [-6.611, 2.885, 20.942], [-4.89, 3.901, 22.405], [-8.423, 5.927, 20.892], [-6.653, 6.989, 22.262], [-10.207, 8.989, 20.916], [-8.391, 10.042, 22.223], [0.014, 0.003, 17.355], [-1.794, 6.17, 17.343], [-2.656, 2.558, 17.341], [-3.547, -1.038, 17.346], [-4.451, -4.619, 17.347], [-4.465, 8.728, 17.348], [-5.348, 5.121, 17.346], [-6.222, 1.523, 17.359], [-7.12, -2.044, 17.348], [-7.997, -5.632, 17.346], [-8.891, 4.11, 17.366], [-9.799, 0.516, 17.367], [-2.06, 0.506, 15.609], [-3.869, 6.67, 15.61], [-4.742, 3.069, 15.616], [-5.626, -0.514, 15.607], [-6.526, -4.095, 15.604], [-2.968, -3.088, 15.598], [-7.422, 5.648, 15.612], [-8.304, 2.052, 15.628], [-9.202, -1.533, 15.617], [-10.082, -5.133, 15.614], [-7.407, -7.7, 15.621], [-11.867, 1.024, 15.618], [-5.035, 10.785, 13.875], [-3.264, 4.617, 13.881], [-4.143, 1.023, 13.878], [-5.042, -2.566, 13.868], [-9.492, 6.167, 13.88], [-5.937, 7.184, 13.873], [-6.823, 3.587, 13.888], [-7.713, 0.003, 13.887], [-8.606, -3.588, 13.879], [-0.583, 2.057, 13.883], [-10.377, 2.568, 13.893], [-2.379, 8.219, 13.883], [0.0, 0.0, 10.579], [-1.78, 6.165, 10.579], [-2.67, 2.569, 10.579], [-3.559, -1.028, 10.579], [-4.449, -4.624, 10.579], [-4.449, 8.734, 10.579], [-5.339, 5.138, 10.579], [-6.229, 1.541, 10.579], [-7.119, -2.055, 10.579], [-8.009, -5.651, 10.579], [-8.898, 4.11, 10.579], [-9.788, 0.514, 10.579], [-2.076, 0.514, 8.853], [-3.856, 6.679, 8.853], [-4.746, 3.082, 8.853], [-5.636, -0.514, 8.853], [-6.526, -4.11, 8.853], [-2.966, -3.082, 8.853], [-7.415, 5.651, 8.853], [-8.305, 2.055, 8.853], [-9.195, -1.541, 8.853], [-10.085, -5.138, 8.853], [-7.415, -7.706, 8.853], [-11.865, 1.028, 8.853], [-5.042, 10.789, 7.106], [-3.263, 4.624, 7.106], [-4.153, 1.028, 7.106], [-5.042, -2.569, 7.106], [-9.492, 6.165, 7.106], [-5.932, 7.193, 7.106], [-6.822, 3.596, 7.106], [-7.712, 0.0, 7.106], [-8.602, -3.596, 7.106], [-0.593, 2.055, 7.106], [-10.382, 2.569, 7.106], [-2.373, 8.22, 7.106]]}}, {"contact_thickness": "2 layers", "contact_strains": [0.025, 0.025], "area_A2": 208.47, "weight": 0.455, "values": {"electron_barrier_eV": 1.353, "hole_barrier_eV": 0.752, "work_function_of_slab_underside_eV": 5.12, "vacuum_level_change_on_adding_sheet_eV": -0.174, "rigid_work_of_separation_J_per_m2": 0.231, "spacing_between_outer_planes_A": 3.6}, "largest_force_eV_per_A": 0.012, "structure_from_learned_potential": {"cell_A": [[-1.78, -15.413, 0.0], [12.458, -9.248, 0.0], [0.0, 0.0, 28.94]], "symbols": ["As", "As", "As", "As", "As", "As", "As", "As", "As", "As", "As", "As", "As", "As", "As", "As", "As", "As", "As", "As", "As", "As", "As", "As", "As", "As", "As", "As", "As", "As", "As", "As", "As", "As", "As", "As", "As", "As", "Te", "Te", "Te", "Te", "Te", "Te", "Te", "Te", "Te", "Te", "Te", "Te", "Te", "Te", "Te", "Te", "Ti", "Ti", "Ti", "Ti", "Ti", "Ti", "Ti", "Ti", "Ti", "Ti", "Ti", "Ti", "Ti", "Ti", "Ti", "Ti", "Te", "Te", "Te", "Te", "Te", "Te", "Te", "Te", "Te", "Te", "Te", "Te", "Te", "Te", "Te", "Te", "Te", "Te", "Te", "Te", "Te", "Te", "Te", "Te", "Te", "Te", "Te", "Te", "Te", "Te", "Te", "Te", "Ti", "Ti", "Ti", "Ti", "Ti", "Ti", "Ti", "Ti", "Ti", "Ti", "Ti", "Ti", "Ti", "Ti", "Ti", "Ti", "Te", "Te", "Te", "Te", "Te", "Te", "Te", "Te", "Te", "Te", "Te", "Te", "Te", "Te", "Te", "Te"], "positions_A": [[13.487, -39.495, 20.511], [15.258, -38.449, 21.884], [11.691, -36.397, 20.495], [13.444, -35.346, 21.894], [9.916, -33.34, 20.538], [11.701, -32.28, 21.887], [18.823, -42.531, 20.554], [20.617, -41.52, 21.928], [17.034, -39.469, 20.493], [18.818, -38.473, 21.886], [15.237, -36.369, 20.538], [17.031, -35.386, 21.94], [13.489, -33.296, 20.506], [15.261, -32.278, 21.9], [11.682, -30.228, 20.499], [13.468, -29.239, 21.9], [9.909, -27.124, 20.516], [11.668, -26.101, 21.932], [20.617, -39.484, 20.513], [22.378, -38.433, 21.888], [18.79, -36.413, 20.526], [20.574, -35.366, 21.888], [17.06, -33.33, 20.558], [18.848, -32.268, 21.892], [15.259, -30.236, 20.499], [17.028, -29.206, 21.886], [13.451, -27.151, 20.57], [15.264, -26.125, 21.913], [11.721, -24.057, 20.527], [13.501, -23.028, 21.892], [9.887, -20.977, 20.515], [11.687, -19.988, 21.899], [20.6, -33.322, 20.493], [22.368, -32.289, 21.881], [18.811, -30.214, 20.5], [20.576, -29.195, 21.907], [17.025, -27.157, 20.504], [18.787, -26.099, 21.892], [8.015, -18.505, 16.906], [4.903, -16.169, 16.936], [1.779, -13.859, 16.94], [-1.315, -11.549, 16.937], [8.45, -14.636, 16.946], [5.359, -12.333, 16.921], [2.23, -10.016, 16.944], [-0.886, -7.682, 16.92], [8.913, -10.764, 16.94], [5.773, -8.461, 16.908], [2.679, -6.157, 16.937], [-0.43, -3.856, 16.944], [9.353, -6.928, 16.941], [6.239, -4.612, 16.949], [3.134, -2.296, 16.894], [-0.004, 0.0, 16.925], [9.35, -16.697, 15.269], [6.248, -14.397, 15.262], [3.127, -12.077, 15.274], [0.015, -9.762, 15.272], [9.802, -12.849, 15.287], [6.694, -10.535, 15.274], [3.553, -8.228, 15.264], [0.465, -5.907, 15.264], [10.243, -8.988, 15.262], [7.135, -6.673, 15.271], [4.03, -4.381, 15.267], [0.896, -2.066, 15.266], [8.924, -20.569, 15.269], [5.786, -18.244, 15.266], [2.692, -15.911, 15.262], [-0.433, -13.623, 15.271], [7.126, -16.434, 13.594], [4.016, -14.11, 13.593], [0.899, -11.807, 13.603], [10.244, -18.743, 13.603], [7.58, -12.577, 13.604], [4.456, -10.268, 13.603], [1.337, -7.954, 13.592], [10.684, -14.882, 13.604], [8.014, -8.72, 13.599], [4.904, -6.416, 13.597], [1.793, -4.101, 13.596], [11.124, -11.041, 13.602], [6.684, -20.285, 13.6], [3.568, -17.97, 13.596], [0.452, -15.658, 13.6], [9.801, -22.599, 13.592], [8.009, -18.495, 10.342], [4.894, -16.183, 10.342], [1.78, -13.872, 10.342], [-1.335, -11.56, 10.342], [8.454, -14.642, 10.342], [5.339, -12.33, 10.342], [2.225, -10.018, 10.342], [-0.89, -7.706, 10.342], [8.898, -10.789, 10.342], [5.784, -8.477, 10.342], [2.67, -6.165, 10.342], [-0.445, -3.853, 10.342], [9.344, -6.936, 10.342], [6.229, -4.624, 10.342], [3.114, -2.312, 10.342], [0.0, 0.0, 10.342], [9.344, -16.697, 8.671], [6.229, -14.385, 8.671], [3.114, -12.073, 8.671], [0.0, -9.761, 8.671], [9.788, -12.844, 8.671], [6.674, -10.532, 8.671], [3.559, -8.22, 8.671], [0.445, -5.908, 8.671], [10.233, -8.991, 8.671], [7.119, -6.679, 8.671], [4.004, -4.367, 8.671], [0.89, -2.055, 8.671], [8.898, -20.55, 8.671], [5.784, -18.238, 8.671], [2.67, -15.926, 8.671], [-0.445, -13.615, 8.671], [7.119, -16.44, 7.0], [4.004, -14.128, 7.0], [0.89, -11.816, 7.0], [10.233, -18.752, 7.0], [7.564, -12.587, 7.0], [4.449, -10.275, 7.0], [1.335, -7.963, 7.0], [10.678, -14.899, 7.0], [8.009, -8.734, 7.0], [4.894, -6.422, 7.0], [1.78, -4.11, 7.0], [11.123, -11.046, 7.0], [6.674, -20.293, 7.0], [3.559, -17.982, 7.0], [0.445, -15.67, 7.0], [9.788, -22.605, 7.0]]}, "structure_after_dft": {"cell_A": [[-1.78, -15.413, 0.0], [12.458, -9.248, 0.0], [0.0, 0.0, 28.94]], "symbols": ["As", "As", "As", "As", "As", "As", "As", "As", "As", "As", "As", "As", "As", "As", "As", "As", "As", "As", "As", "As", "As", "As", "As", "As", "As", "As", "As", "As", "As", "As", "As", "As", "As", "As", "As", "As", "As", "As", "Te", "Te", "Te", "Te", "Te", "Te", "Te", "Te", "Te", "Te", "Te", "Te", "Te", "Te", "Te", "Te", "Ti", "Ti", "Ti", "Ti", "Ti", "Ti", "Ti", "Ti", "Ti", "Ti", "Ti", "Ti", "Ti", "Ti", "Ti", "Ti", "Te", "Te", "Te", "Te", "Te", "Te", "Te", "Te", "Te", "Te", "Te", "Te", "Te", "Te", "Te", "Te", "Te", "Te", "Te", "Te", "Te", "Te", "Te", "Te", "Te", "Te", "Te", "Te", "Te", "Te", "Te", "Te", "Ti", "Ti", "Ti", "Ti", "Ti", "Ti", "Ti", "Ti", "Ti", "Ti", "Ti", "Ti", "Ti", "Ti", "Ti", "Ti", "Te", "Te", "Te", "Te", "Te", "Te", "Te", "Te", "Te", "Te", "Te", "Te", "Te", "Te", "Te", "Te"], "positions_A": [[13.48, -39.494, 20.504], [15.262, -38.449, 21.86], [11.689, -36.398, 20.493], [13.442, -35.347, 21.885], [9.904, -33.345, 20.528], [11.695, -32.277, 21.857], [18.823, -42.54, 20.551], [20.616, -41.52, 21.911], [17.038, -39.473, 20.475], [18.818, -38.478, 21.871], [15.233, -36.367, 20.527], [17.029, -35.386, 21.915], [13.486, -33.302, 20.496], [15.256, -32.278, 21.886], [11.681, -30.22, 20.482], [13.468, -29.239, 21.881], [9.909, -27.124, 20.507], [11.672, -26.102, 21.91], [20.616, -39.485, 20.504], [22.38, -38.432, 21.874], [18.79, -36.416, 20.515], [20.571, -35.367, 21.872], [17.053, -33.326, 20.55], [18.847, -32.268, 21.876], [15.258, -30.237, 20.492], [17.027, -29.207, 21.874], [13.456, -27.152, 20.56], [15.266, -26.126, 21.895], [11.725, -24.061, 20.514], [13.501, -23.028, 21.884], [9.89, -20.976, 20.512], [11.688, -19.99, 21.892], [20.59, -33.326, 20.478], [22.368, -32.298, 21.856], [18.81, -30.215, 20.494], [20.575, -29.2, 21.898], [17.02, -27.16, 20.492], [18.784, -26.102, 21.87], [8.01, -18.505, 16.894], [4.901, -16.173, 16.914], [1.778, -13.861, 16.916], [-1.317, -11.556, 16.911], [8.448, -14.636, 16.916], [5.356, -12.341, 16.903], [2.228, -10.021, 16.916], [-0.881, -7.686, 16.902], [8.916, -10.774, 16.912], [5.776, -8.467, 16.894], [2.676, -6.167, 16.914], [-0.437, -3.863, 16.917], [9.354, -6.933, 16.914], [6.237, -4.619, 16.926], [3.13, -2.305, 16.89], [-0.01, -0.0, 16.907], [9.348, -16.694, 15.259], [6.238, -14.39, 15.231], [3.122, -12.072, 15.253], [0.006, -9.758, 15.251], [9.795, -12.844, 15.257], [6.683, -10.532, 15.262], [3.557, -8.223, 15.242], [0.457, -5.903, 15.235], [10.236, -8.986, 15.231], [7.127, -6.673, 15.253], [4.016, -4.372, 15.252], [0.892, -2.057, 15.26], [8.912, -20.554, 15.248], [5.783, -18.238, 15.25], [2.679, -15.916, 15.249], [-0.439, -13.618, 15.249], [7.126, -16.442, 13.588], [4.007, -14.123, 13.586], [0.896, -11.813, 13.594], [10.24, -18.747, 13.595], [7.575, -12.58, 13.592], [4.456, -10.276, 13.594], [1.339, -7.962, 13.584], [10.679, -14.893, 13.593], [8.009, -8.729, 13.591], [4.9, -6.417, 13.591], [1.789, -4.104, 13.591], [11.13, -11.048, 13.592], [6.678, -20.292, 13.592], [3.566, -17.978, 13.592], [0.448, -15.667, 13.594], [9.797, -22.6, 13.584], [8.009, -18.495, 10.355], [4.894, -16.183, 10.355], [1.78, -13.872, 10.355], [-1.335, -11.56, 10.355], [8.454, -14.642, 10.355], [5.339, -12.33, 10.355], [2.225, -10.018, 10.355], [-0.89, -7.706, 10.355], [8.898, -10.789, 10.355], [5.784, -8.477, 10.355], [2.67, -6.165, 10.355], [-0.445, -3.853, 10.355], [9.344, -6.936, 10.355], [6.229, -4.624, 10.355], [3.114, -2.312, 10.355], [0.0, 0.0, 10.355], [9.344, -16.697, 8.705], [6.229, -14.385, 8.705], [3.114, -12.073, 8.705], [0.0, -9.761, 8.705], [9.788, -12.844, 8.705], [6.674, -10.532, 8.705], [3.559, -8.22, 8.705], [0.445, -5.908, 8.705], [10.233, -8.991, 8.705], [7.119, -6.679, 8.705], [4.004, -4.367, 8.705], [0.89, -2.055, 8.705], [8.898, -20.55, 8.705], [5.784, -18.238, 8.705], [2.67, -15.926, 8.705], [-0.445, -13.615, 8.705], [7.119, -16.44, 7.035], [4.004, -14.128, 7.035], [0.89, -11.816, 7.035], [10.233, -18.752, 7.035], [7.564, -12.587, 7.035], [4.449, -10.275, 7.035], [1.335, -7.963, 7.035], [10.678, -14.899, 7.035], [8.009, -8.734, 7.035], [4.894, -6.422, 7.035], [1.78, -4.11, 7.035], [11.123, -11.046, 7.035], [6.674, -20.293, 7.035], [3.559, -17.982, 7.035], [0.445, -15.67, 7.035], [9.788, -22.605, 7.035]]}}], "run_times": ["starting structure from the learned potential PET-MAD, 2 runs (98 to 134 atoms): 27 to 35 s each on 16 vCPUs (AMD EPYC, Intel Xeon).", "r²SCAN+rVV10 relaxation in our DFT code, 2 runs (98 to 134 atoms): 600 to 1,077 s each on 60 vCPUs (AMD EPYC, Intel Xeon).", "r²SCAN+rVV10 single point in our DFT code, 2 runs (98 to 134 atoms): 195 to 196 s each on 60 vCPUs (AMD EPYC).", "r²SCAN+rVV10 single points on the whole and its two parts in our DFT code, 2 runs (98 to 134 atoms): 111 to 253 s each on 60 vCPUs (AMD EPYC, Intel Xeon)."]}